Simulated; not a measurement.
{"formula": "Rb2Na(O2)4", "space_group": "C2/m", "property": "relaxed structure and formation energy", "method": {"name": "r²SCAN", "program": "dft", "known_error": "On oxides and halides in our tests, it missed measured formation enthalpies by 0.07 eV per atom and volumes by 1% on average. Its competing phases and elements may have used any of our builds. Put on one zero, their energies agreed within 0.13 meV per atom in nine of ten, but about one magnetic run in fifty ended in another state."}, "notes": ["The hull is built from a list of measured and predicted phases of these elements, in the same method. Most of those were relaxed by a learned potential and then loosely by DFT, which in a few left the potential's cell as it was.", "The states at the Fermi level are averaged over about 0.1 eV.", "A label such as O1 counts that element's sites, in the structure's order.", "The crystal's structure is within 0.1 Å of space group Immm.", "The formation energy is relative to bcc Rb, bcc Na and O₂ molecules.", "r²SCAN can give a metal moments that are too large, or that the real one lacks, and can choose the wrong order."], "caution": "Some of these results are doubtful; see the notes after them.", "structure": {"cell": {"a": 18.295, "b": 4.653, "c": 4.594, "beta": 104.62}, "sites": [["Rb", "4i", 0.3603, 0, 0.3579], ["Na", "2a", 0, 0, 0], ["O", "4i", 0.0376, 0, 0.5384], ["O", "4i", 0.4627, 0, 0.9582], ["O", "8j", 0.193, 0.1372, 0.2012]], "relaxed_in": "r²SCAN", "before_relaxation": {"source": "a calculated one from the Alexandria database", "space_group": "C2/m", "cell": {"a": 16.218, "b": 4.952, "c": 5.307, "beta": 108.12}, "sites": [["Rb", "4i", 0.3556, 0, 0.3495], ["Na", "2a", 0, 0, 0], ["O", "4i", 0.0358, 0, 0.6036], ["O", "4i", 0.4915, 0, 0.8702], ["O", "8j", 0.167, 0.1335, 0.1778]]}}, "values": {"formation_energy_eV_per_atom": -0.753, "energy_above_hull_meV_per_atom": 0, "cohesive_energy_eV_per_atom": 3.05, "band_gap_eV": 0.0, "states_at_fermi_level_per_eV_per_atom": 0.32, "unenhanced_sommerfeld_coefficient_mJ_per_K2_per_mol_of_atoms": 0.74, "density_g_per_cm3": 2.83, "volume_Å3_per_atom": 17.2, "magnetic_order": "ferromagnetic", "kind_of_order_is_decided_in_this_method": false, "net_moment_μB_per_formula_unit": 5.0, "dimensions_of_bonding": 3, "is_polar": false, "nearest_neighbours_Å": {"O–O": 1.28, "Na–O": 2.39, "Rb–O": 2.92}, "neighbours": {"Rb": "10 O at 2.92 to 3.03 Å", "Na": "8 O (4 at 2.39 and 4 at 2.42 Å)", "O1": "1 O at 1.33 Å, 2 Na at 2.39 Å and 2 Rb at 2.95 Å", "O2": "1 O at 1.32 Å, 2 Na at 2.42 Å and 2 Rb at 2.92 and 2.94 Å", "O3": "1 O at 1.28 Å and 3 Rb (1 at 2.98, 1 at 3.02 and 1 at 3.03 Å)"}, "lowest_mixture_of_other_formulas": [{"formula": "Rb(O2)2", "space_group": "Cmce", "share_of_atoms": 0.455, "formation_energy_eV_per_atom": -0.573, "structure_is_from": "Alexandria"}, {"formula": "NaO2", "space_group": "Pnnm", "share_of_atoms": 0.273, "formation_energy_eV_per_atom": -0.856, "structure_is_from": "the Materials Project"}, {"formula": "RbO2", "space_group": "Immm", "share_of_atoms": 0.273, "formation_energy_eV_per_atom": -0.936, "structure_is_by_analogy": true}], "energy_above_that_mixture_meV_per_atom": -4}, "notes_on_the_results": {"notes": ["DFT reaches this structure both by itself and after a learned potential has taken the relaxation's first steps. No distortion of lower symmetry was looked for, except any that an order of spins or orbitals brings, so the crystal may be unstable against one.", "The crystal's relaxation moved far from the starting structure.", "Through its 8 O, Na shares edges with 4 Na. That count leaves out Rb.", "No other structure of this formula was found to lie lower.", "The magnetic order is undecided, since the lowest states are too close to rank with confidence.", "The crystal's O₂ or O₃ groups have unpaired electrons, which r²SCAN spreads into a band. The superoxides of K, Rb and Cs are really insulators (Kováčik et al., 2012, arXiv:1206.1423), and this crystal may well be one too."]}, "run_times": {"relaxation_and_ground_state": ["The learned potential PET-MAD, first guess at the structure, which DFT may not use (11 atoms): 15 s on 4 vCPUs (AMD EPYC).", "r²SCAN single point, 3 runs (11 atoms): from 10 s (144 k-points, light settings) to 18 s (60 k-points, spin-polarised) on 4 vCPUs (Intel Xeon), summing to 44 s.", "r²SCAN single point, 22 runs (spin-polarised): from 5 s (11 atoms, 147 k-points, light settings) to 33 s (22 atoms, 72 k-points, light settings) on 16 vCPUs, summing to 4.8 min.", "r²SCAN relaxation, 11 runs (spin-polarised): from 8 s (11 atoms, 72 k-points, 8 steps) to 58 s (11 atoms, 243 k-points, 16 steps) on 16 vCPUs, summing to 5.3 min.", "r²SCAN single point with band energies, 3 runs (11 atoms, 540 k-points, spin-polarised): from 22 s (bands at 39 k-points) to 47 s (bands at 22 k-points) on 16 vCPUs, summing to 1.7 min.", "Together these used 3.2 vCPU-hours."]}}